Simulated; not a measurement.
{"formula": "CaPdF4", "space_group": "I4/mcm", "property": "infrared spectrum", "method": {"name": "r²SCAN, from the harmonic vibrations at Γ and the Born charges", "program": "dft", "known_error": "In our tests of r²SCAN on 200 measured infrared and Raman lines of 41 crystals, half of the frequencies were within 1.6% and nine in ten within 7%, soft ones worst, but no intensity was compared with a measurement."}, "notes": ["By symmetry, the optical modes are 2A1g + B1g + 2B2g + 4Eg, seen in Raman spectra alone; 3A2u + 5Eu, seen in infrared spectra alone; and A1u + 2A2g + 3B1u + B2u, seen in neither.", "The lines are at their harmonic, transverse frequencies. Stability away from Γ wasn't calculated. Intensities are areas, averaged over directions and for a mole of the formula as it's written. A relative one has the largest as 100, and is null where symmetry forbids the line. Brackets give the direction of the field that is absorbed. Only the main shares of the kinetic energy are given. A line with no motion named may still stretch bonds.", "The remaining notes are on the crystal's structure and ground state.", "In our tests on compounds of Rh, Ir, Pd, Pt or Au with oxygen or a halogen, the gap in r²SCAN was typically 30 to 50% narrower than HSE06's, which may itself be too wide."], "caution": "Some of these results are doubtful; see the notes after them.", "values": {"infrared_active_lines": 8, "strongest_line_cm-1": 310, "its_intensity_km_per_mol": 388, "total_intensity_km_per_mol": 1502, "highest_polar_longitudinal_frequency_cm-1": 567, "lines": [{"frequency_cm-1": 109, "symmetry": "B1u", "relative_intensity": null, "raman_active": false, "kinetic_energy": "Pd 64%, F 36%", "motion": "shifts PdF₄ groups"}, {"frequency_cm-1": 129, "symmetry": "Eu (⊥ c)", "relative_intensity": 3, "raman_active": false, "kinetic_energy": "Pd 81%, F 19%", "motion": "shifts PdF₄ groups"}, {"frequency_cm-1": 142, "symmetry": "Eg", "relative_intensity": null, "raman_active": true, "kinetic_energy": "F 98%", "motion": "turns PdF₄ groups"}, {"frequency_cm-1": 150, "symmetry": "A2g", "relative_intensity": null, "raman_active": false, "kinetic_energy": "Ca 78%, F 22%"}, {"frequency_cm-1": 178, "symmetry": "Eu (⊥ c)", "relative_intensity": 26, "raman_active": false, "kinetic_energy": "Ca 59%, Pd 31%"}, {"frequency_cm-1": 188, "symmetry": "B1g", "relative_intensity": null, "raman_active": true, "kinetic_energy": "F 100%", "motion": "turns PdF₄ groups"}, {"frequency_cm-1": 220, "symmetry": "B2g", "relative_intensity": null, "raman_active": true, "kinetic_energy": "F 100%", "motion": "bends PdF₄ groups"}, {"frequency_cm-1": 224, "symmetry": "Eg", "relative_intensity": null, "raman_active": true, "kinetic_energy": "F 93%", "motion": "turns PdF₄ groups"}, {"frequency_cm-1": 227, "symmetry": "Eu (⊥ c)", "relative_intensity": 13, "raman_active": false, "kinetic_energy": "F 90%", "motion": "bends PdF₄ groups"}, {"frequency_cm-1": 231, "symmetry": "A2u (∥ c)", "relative_intensity": 9, "raman_active": false, "kinetic_energy": "F 90%", "motion": "bends PdF₄ groups"}, {"frequency_cm-1": 236, "symmetry": "A1g", "relative_intensity": null, "raman_active": true, "kinetic_energy": "F 100%", "motion": "bends PdF₄ groups"}, {"frequency_cm-1": 237, "symmetry": "A2u (∥ c)", "relative_intensity": 53, "raman_active": false, "kinetic_energy": "Ca 80%"}, {"frequency_cm-1": 240, "symmetry": "B2u", "relative_intensity": null, "raman_active": false, "kinetic_energy": "F 100%", "motion": "bends PdF₄ groups"}, {"frequency_cm-1": 252, "symmetry": "Eg", "relative_intensity": null, "raman_active": true, "kinetic_energy": "Ca 91%"}, {"frequency_cm-1": 268, "symmetry": "A2g", "relative_intensity": null, "raman_active": false, "kinetic_energy": "F 78%, Ca 22%", "motion": "turns PdF₄ groups"}, {"frequency_cm-1": 281, "symmetry": "B1u", "relative_intensity": null, "raman_active": false, "kinetic_energy": "F 91%", "motion": "bends PdF₄ groups"}, {"frequency_cm-1": 310, "symmetry": "Eu (⊥ c)", "relative_intensity": 100, "raman_active": false, "kinetic_energy": "F 74%, Ca 21%", "motion": "bends PdF₄ groups"}, {"frequency_cm-1": 337, "symmetry": "A1u", "relative_intensity": null, "raman_active": false, "kinetic_energy": "F 100%", "motion": "bends PdF₄ groups"}, {"frequency_cm-1": 446, "symmetry": "Eg", "relative_intensity": null, "raman_active": true, "kinetic_energy": "F 100%", "motion": "stretches Pd–F antisymmetrically"}, {"frequency_cm-1": 472, "symmetry": "A2u (∥ c)", "relative_intensity": 97, "raman_active": false, "kinetic_energy": "F 69%, Pd 31%", "motion": "stretches Pd–F antisymmetrically"}, {"frequency_cm-1": 474, "symmetry": "B1u", "relative_intensity": null, "raman_active": false, "kinetic_energy": "F 73%, Pd 27%", "motion": "stretches Pd–F antisymmetrically"}, {"frequency_cm-1": 475, "symmetry": "Eu (⊥ c)", "relative_intensity": 87, "raman_active": false, "kinetic_energy": "F 73%, Pd 27%", "motion": "stretches Pd–F antisymmetrically"}, {"frequency_cm-1": 515, "symmetry": "A1g", "relative_intensity": null, "raman_active": true, "kinetic_energy": "F 100%", "motion": "stretches Pd–F symmetrically"}, {"frequency_cm-1": 518, "symmetry": "B2g", "relative_intensity": null, "raman_active": true, "kinetic_energy": "F 100%", "motion": "stretches Pd–F symmetrically"}]}, "structure": {"cell": {"a": 5.529, "c": 10.53}, "sites": [["Ca", "4a", 0, 0, 0.25], ["Pd", "4d", 0, 0.5, 0], ["F", "16l", 0.1766, 0.6766, 0.136]], "relaxed_in": "r²SCAN", "starting_structure": "a calculated one from the Materials Project"}, "ground_state": {"method": "r²SCAN", "program": "dft", "energy_above_hull_meV_per_atom": 8, "magnetic_order": "none"}, "notes_on_the_results": {"notes": ["The second strongest line, at 472 cm⁻¹, is 97% as strong as the strongest, so a small error could make them change places.", "The Born charges, as means over directions and each element's atoms, are 2.59 for Ca, 1.86 for Pd and −1.11 for F.", "The remaining notes are on the crystal's structure and ground state.", "Learned potentials relaxed some other structures of this formula and put them higher, and DFT didn't calculate them, so one may still be lower."]}, "run_times": {"this_property": ["r²SCAN DFPT Γ-point phonons, permittivity and Born charges with their ground state (12 atoms, 147 k-points, 147-point k-mesh for the density and further k-points of its own for the field's response): 25 s on 16 vCPUs (AMD EPYC)."]}}